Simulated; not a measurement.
{"formula": "NiPt12O16", "space_group": "P-1", "property": "magnetic ground state among collinear orders", "method": {"name": "r²SCAN+U (U = 2.4 eV on Ni)", "program": "dft", "known_error": "On oxides and halides with a U in our tests, it told rightly whether a magnet has a net moment or is an antiferromagnet in 158 of 184, missed measured ordered moments by 0.3 μB on average, and gave an order to 10 of 11 that really have none. Its competing phases and elements may have used any of our builds. Put on one zero, their energies agreed within 0.13 meV per atom in nine of ten, but about one magnetic run in fifty ended in another state."}, "notes": ["The moments are spins alone, and a site's is that within a sphere whose radius is about 0.4 of its atom's shortest bond.", "A label such as O2 counts that element's sites, in the structure's order.", "The values with spin–orbit coupling rest on a further run, with no atom moved and the spins started along c. All the others leave it out.", "Moments that are too large can reverse the polarisation's sign, as they do in iron.", "With a U, an order of the d orbitals can distort a crystal far more than it really does."], "caution": "Some of these results are doubtful; see the notes after them.", "structure": {"cell": {"a": 5.609, "b": 5.639, "c": 11.213, "alpha": 89.55, "beta": 89.46, "gamma": 89.49}, "sites": [["Ni", "1a", 0, 0, 0], ["Pt", "2i", 0.0041, 0.4998, 0.6256], ["Pt", "2i", 0.0108, 0.5145, 0.1251], ["Pt", "2i", 0.2459, 0.9981, 0.7512], ["Pt", "2i", 0.253, 0.0144, 0.2567], ["Pt", "2i", 0.4917, 0.7493, 0.9954], ["Pt", "2i", 0.495, 0.7494, 0.4968], ["O", "2i", 0.2049, 0.7656, 0.8871], ["O", "2i", 0.228, 0.2208, 0.8953], ["O", "2i", 0.2277, 0.7978, 0.1156], ["O", "2i", 0.2405, 0.7526, 0.3757], ["O", "2i", 0.2433, 0.2461, 0.3867], ["O", "2i", 0.2498, 0.753, 0.6255], ["O", "2i", 0.2695, 0.2637, 0.6355], ["O", "2i", 0.2804, 0.2857, 0.1413]], "relaxed_in": "r²SCAN+U (U = 2.4 eV on Ni)", "starting_structure": "a calculated one from the Alexandria database"}, "values": {"magnetic_order": "ferromagnetic", "kind_of_order_is_decided_in_this_method": false, "net_moment_μB_per_formula_unit": 2.05, "magnetisation_T": 0.068, "site_moments_μB": {"Ni": 1.68, "O2": 0.04, "O3": 0.04, "O1": 0.04}, "spin_polarisation_at_fermi_level_percent": -2, "with_spin_orbit": {"sizes_of_spin_moments_μB": {"Ni": 1.68}, "net_spin_moment_μB_per_formula_unit": 2.02}, "without_it_on_the_same_k_points": {"sizes_of_spin_moments_μB": {"Ni": 1.68}, "net_spin_moment_μB_per_formula_unit": 2.14}}, "ground_state": {"method": "r²SCAN+U", "program": "dft", "energy_above_hull_meV_per_atom": 0}, "notes_on_the_results": {"notes": ["The polarisation is averaged over about 0.1 eV, and is negative since it favours the minority spin.", "The crystal's relaxation moved far from the starting structure.", "The crystal's relaxation began in space group Pmmm with 29 atoms in the primitive cell, and didn't keep that symmetry.", "The magnetic order is undecided, since the lowest states are too close to rank with confidence. One of them has opposed spins and no net moment, and the values are for another.", "This is the lowest state found from 17 collinear starts. With the two compared states relaxed and with the full k-points, the best other state, in which the share of Ni–Ni pairs that are opposed is all at 5.60 Å, none at 5.64 Å and all at 11.22 Å, lies 0.1 meV per Ni higher.", "The electrons with a U may settle in several states, and this is the lowest that a search found in this cell. The orbitals with a U have less symmetry than the starting structure, and the atoms were free to follow. A run that starts from free atoms' orbitals, with high parallel spins, ends instead in another metallic state. That lies 28 meV per atom above the lowest state that a search of the orbitals finds, with both on a starting guess that a learned potential had relaxed and DFT hadn't.", "The crystal comes out as a metal with its U, which suits insulators: a U favours moments, and an order of charges or orbitals that would open a gap can be missed."]}}